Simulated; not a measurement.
{"formula": "AsSeI", "space_group": "C2/m", "property": "relaxed structure and ground state", "method": {"name": "LDA", "program": "dft", "in_general": "The crystal is relaxed with density functional theory in a plane-wave PAW code, using LDA, the local density approximation, with spin. DFT starts from a learned potential's guess (PET-MAD or PET-OMat) where that lies near the starting structure, and from the starting structure too where the guess goes far. A few collinear magnetic orders are tried wherever a moment survives, and the relaxation keeps the starting symmetry unless such an order lowers it. All this is at 0 K, for perfectly ordered crystals, without zero-point energy, spin–orbit coupling, a Hubbard U or long-range dispersion forces.", "caveats": ["Spin–orbit coupling, which is left out, may narrow this gap. In our tests on 207 iodides, pooled over methods from PBE and r²SCAN to hybrids and G₀W₀, it took 0.2 eV off the gap in the median, and up to 0.5.", "Its PAW files were made for PBE, and in tests two programs' LDA formation energies typically differed by 0.01 eV per atom, and by 0.02 in oxides."]}, "values": {"volume_Å3_per_atom": 26.86, "density_g_per_cm3": 5.79, "formation_energy_eV_per_atom": -0.17, "band_gap_eV": 0.91, "least_direct_gap_eV": 1.05, "magnetic_order": "none"}, "structure": {"cell": {"a": 12.868, "b": 3.843, "c": 8.542, "beta": 130.27}, "sites": [["As", "4i", 0.136, 0, 0.2678], ["Se", "4i", 0.1875, 0, 0.5962], ["I", "4i", 0.4191, 0, 0.1383]], "relaxed_in": "LDA", "starting_structure": "a measured one from the Crystallography Open Database", "before_relaxation": {"space_group": "P2_1/c", "cell": {"a": 8.839, "b": 4.189, "c": 12.729, "beta": 129.99}, "sites": [["As", "4e", 0.2187, 0.1378, 0.3608], ["Se", "4e", 0.0844, 0.5389, 0.1814], ["I", "4e", 0.3577, 0.0106, 0.0819]]}}, "measured": ["The calculation began from the structure of COD 1530126 (Doklady Akademii Nauk SSSR 251, 1396, 1980)."], "notes_on_the_results": {"notes": ["Relaxed AsSeI: space group C2/m, 6 atoms in the primitive cell, 26.86 Å³ per atom, 5.79 g/cm³", "The crystal began in space group P2_1/c with 12 atoms in the primitive cell, and ended within 0.03 Å of this higher symmetry.", "Neighbours: As has 3 Se (1 at 2.43 and 2 at 2.61 Å) and 2 I at 2.95 Å [AsSe₃I₂ square pyramid]. Se has 3 As (1 at 2.43 and 2 at 2.61 Å). I has 2 As at 2.95 Å (81° apart).", "The strongest bonds, judged by their lengths, form chains, and the shortest contact between those is As–As at 3.53 Å.", "DFT ends in this structure from a learned potential's guess, which lay near the starting structure.", "Formation energy: −0.170 eV per atom, from grey As (space group R-3m), trigonal Se (space group P3_121) and solid I₂ (space group Cmce).", "Magnetism: no moments survive from a start with parallel spins.", "Band gap (LDA): 0.91 eV, indirect, from a point near k = (0.96, 0.01, −0.39) to the zone-boundary point k = (0, 0, 0.5). The least direct gap is 1.05 eV, at a point near k = (0.96, 0, −0.42). Spin–orbit coupling, which is left out, may narrow this gap. In our tests on 207 iodides, pooled over methods from PBE and r²SCAN to hybrids and G₀W₀, it took 0.2 eV off the gap in the median, and up to 0.5. Here k is in the reciprocal axes of the conventional cell."]}, "run_times": {"this_calculation": ["LDA single point, 2 runs (spin-polarised): 10 s (6 atoms, 72 k-points) and 27 s (12 atoms, 24 k-points) on 4 vCPUs (Intel Xeon).", "LDA relaxation, 3 runs: from 23 s (6 atoms, 72 k-points, 8 steps) to 1.9 min (12 atoms, 24 k-points, 19 steps) on 4 vCPUs, summing to 3.6 min.", "LDA relaxation, 2 runs (12 atoms): 13 s (120 k-points, 2 steps) and 25 s (72 k-points, 9 steps) on 16 vCPUs (AMD EPYC).", "LDA single point with band energies, 3 runs (6 atoms, 144 k-points): from 10 s (bands at 50 k-points) to 25 s (bands at 226 k-points) on 4 vCPUs (Intel Xeon), summing to 46 s.", "Together these used 30 vCPU-minutes."]}}